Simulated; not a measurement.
{"formula": "LaHg", "space_group": "Pm-3m", "property": "Bader charges", "method": {"name": "r²SCAN, with Bader's analysis of the density", "program": "our DFT code", "known_error": "In our tests on over 100 crystals, our DFT code's and VASP's mean charges of an element differed by 0.01 e in the median, and by about 0.3 e at most, in perchlorates, where our DFT code's match a calculation with all the electrons."}, "notes": ["A Bader charge is not an oxidation state: in a salt it's usually smaller, and in an alloy it also counts how the atoms share the space.", "Our own script averages the atoms' charges, and gives any maximum of the density on a bond between two like atoms of a non-metal or metalloid to those atoms.", "Electrons between the atoms, as in an electride, count as an atom's unless the density has a maximum there.", "The values leave out spin–orbit coupling."], "caution": "The crystal's structure or ground state is in some doubt; see the notes after the results.", "structure": {"cell": {"a": 3.896}, "sites": [["La", "1a", 0, 0, 0], ["Hg", "1b", 0.5, 0.5, 0.5]], "relaxed_in": "r²SCAN", "starting_structure": "a measured one from the Crystallography Open Database"}, "values": {"mean_charges_e": {"La": 1.3, "Hg": -1.3}, "mean_basin_volumes_Å3": {"La": 25.4, "Hg": 33.7}}, "ground_state": {"method": "r²SCAN", "program": "our DFT code", "energy_above_hull_meV_per_atom": 0, "magnetic_order": "ferromagnetic"}, "notes_on_the_results": {"notes": ["The remaining notes are on the crystal's structure and ground state.", "DFT often gives a metal weak moments that the real one lacks, so this one's may not be real."]}, "run_times": {"this_property": ["Our DFT code, r²SCAN single point with Bader charges (2 atoms, 3,456 k-points, spin-polarised): 16 s on 4 vCPUs (AMD EPYC)."]}}